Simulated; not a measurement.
{"formula": "Ca3Cu4Zn2", "space_group": "C2/m", "property": "electric field gradients and quadrupole couplings", "method": {"name": "r²SCAN", "program": "dft", "known_error": "In our tests on 74 crystals, 83 quadrupole couplings of various elements lay typically 10% from the measured ones, and within 25% four times in five, though small ones can be far off."}, "notes": ["The gradients are for atoms at rest. Vzz is the tensor's principal value of largest size. A coupling is the size of eQVzz/h, for the isotope's tabulated quadrupole moment Q (Stone, IAEA, INDC(NDS)-0833, 2021). A site's number counts its element's sites in the structure's order."], "caution": "Some of these results are doubtful; see the notes after them.", "values": {"sites": {"Ca1": {"Vzz_1e21_V_per_m2": -1.76, "asymmetry": 0.05, "isotope": "43Ca", "quadrupole_coupling_size_MHz": 1.73, "highest_NQR_line_MHz": 0.372}, "Ca2": {"Vzz_1e21_V_per_m2": 1.07, "asymmetry": 0.16, "isotope": "43Ca", "quadrupole_coupling_size_MHz": 1.05, "highest_NQR_line_MHz": 0.225}, "Cu1": {"Vzz_1e21_V_per_m2": -1.84, "asymmetry": 0.9, "Vzz_axis": "towards a neighbouring Cu", "isotope": "63Cu", "quadrupole_coupling_size_MHz": 9.78, "highest_NQR_line_MHz": 5.51}, "Cu2": {"Vzz_1e21_V_per_m2": 4.63, "asymmetry": 0.15, "Vzz_axis": "at 89° to its shortest bond (to Cu)", "isotope": "63Cu", "quadrupole_coupling_size_MHz": 24.6, "highest_NQR_line_MHz": 12.4}, "Zn": {"Vzz_1e21_V_per_m2": 2.46, "asymmetry": 0.44, "isotope": "67Zn", "quadrupole_coupling_size_MHz": 7.25, "highest_NQR_line_MHz": 2.1}}}, "structure": {"cell": {"a": 10.496, "b": 4.274, "c": 8.33, "beta": 108.91}, "sites": [["Ca", "2a", 0, 0, 0], ["Ca", "4i", 0.3649, 0, 0.3069], ["Cu", "4i", 0.093, 0, 0.4287], ["Cu", "4i", 0.2714, 0, 0.9363], ["Zn", "4i", 0.3351, 0, 0.6715]], "relaxed_in": "r²SCAN", "starting_structure": "a calculated one from the Alexandria database"}, "ground_state": {"method": "r²SCAN", "program": "dft", "energy_above_hull_meV_per_atom": 43, "magnetic_order": "none"}, "notes_on_the_results": {"notes": ["By Löwdin's projections, Cu1's d orbitals hold 9.80 electrons, and dxy + dx²−y² − (dxz + dyz)/2 − dz² is 0.00, with z along the axis of Vzz; Cu2's d orbitals hold 9.80 electrons, and dxy + dx²−y² − (dxz + dyz)/2 − dz² is −0.01, with z along the axis of Vzz. These counts move charge from anions to cations, so they compare only between sites with like neighbours, and to about 0.03 electron. A positive imbalance makes Vzz more positive, but uneven p orbitals, which aren't counted, often outweigh it.", "At Ca1, Ca2 and Zn, a coarser mesh of k-points may change the gradient by up to a quarter, or by 0.04 × 10²¹ V/m² where it is small.", "Where the asymmetry is near 1, Vzz's sign and axis say little.", "The remaining notes are on the crystal's structure and ground state.", "The crystal lies 43 meV per atom above another structure of this formula, one from OQMD in space group C2/m too but with its atoms arranged differently."]}, "run_times": {"this_property": ["r²SCAN single point with electric field gradients, 2 runs (9 atoms): 15 s (1,200 k-points) and 47 s (2,700 k-points) on 16 vCPUs (AMD EPYC).", "r²SCAN single point (9 atoms, 480 k-points): 20 s on 16 vCPUs (AMD EPYC).", "Together these used 22 vCPU-minutes."]}}